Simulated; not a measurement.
{"formula": "CeHgSbO", "space_group": "P4/nmm", "property": "relaxed structure and formation energy", "method": {"name": "r²SCAN", "program": "our DFT code", "known_error": "On compounds other than oxides and halides in our tests, it missed measured formation enthalpies by 0.06 eV per atom and volumes by 1.6% on average. Its competing phases and elements may have used any of our builds. Put on one zero, their energies agreed within 0.13 meV per atom in nine of ten, but about one magnetic run in fifty ended in another state."}, "notes": ["The values with spin–orbit coupling rest on a further run, with no atom moved and the spins started along c. All the others leave it out. In our tests on six compounds, our DFT code and VASP differed by 0.01 eV per atom on average in the coupling's effect on the formation energy.", "The hull is built from a list of measured and predicted phases of these elements, in the same method. Most of those were relaxed by a learned potential and then loosely by DFT, which in a few left the potential's cell as it was.", "Our list of phases has no other structure of this formula, so none was compared.", "r²SCAN leaves the 4f electron of trivalent Ce at the Fermi level, which can make an insulator a metal. A partly filled 4f shell has several states in r²SCAN, and a calculation can end in one that is up to 0.1 eV per atom above the lowest.", "Beside the open 4f shell of trivalent Ce, Eu or Yb, the gap in r²SCAN usually opens at the 4f levels, and was 4 to 8 times too narrow in our tests on five oxides.", "r²SCAN can choose the wrong magnetic order, or give one to a crystal that really has none.", "The moment on Ce is the spin alone, without the orbital moment, which opposes the spin and is usually larger."], "caution": "Some of these results are doubtful; see the notes after them.", "values": {"formation_energy_eV_per_atom": -1.696, "energy_above_hull_meV_per_atom": 133, "cohesive_energy_eV_per_atom": 4.15, "band_gap_eV": 0.11, "gap_is_direct": false, "least_direct_gap_eV": 0.14, "density_g_per_cm3": 8.71, "volume_Å3_per_atom": 22.81, "magnetic_order": "ferromagnetic", "kind_of_order_is_decided_in_this_method": false, "net_moment_μB_per_formula_unit": 1.0, "formation_energy_with_spin_orbit_eV_per_atom": -1.71, "band_gap_with_spin_orbit_eV": 0.1, "dimensions_of_bonding": 3, "is_polar": false, "nearest_neighbours_Å": {"Ce–O": 2.42, "Hg–Sb": 2.94}, "neighbours": {"Ce": "4 O at 2.42 Å, 4 Sb at 3.55 Å and 4 Ce at 3.74 Å [1 more Sb at 3.98 Å]", "Hg": "4 Sb at 2.94 Å and 4 Hg at 3.05 Å", "Sb": "4 Hg at 2.94 Å and 4 Ce at 3.55 Å [1 more Ce at 3.98 Å]", "O": "4 Ce at 2.42 Å [OCe₄ tetrahedron, angles 102 to 127°]"}, "lowest_mixture_of_other_formulas": [{"formula": "Ce2SbO2", "space_group": "I4/mmm", "share_of_atoms": 0.625, "formation_energy_eV_per_atom": -2.926, "structure_is_from": "the Materials Project"}, {"formula": "Hg", "share_of_atoms": 0.25}, {"formula": "Sb", "share_of_atoms": 0.125}], "energy_above_that_mixture_meV_per_atom": 133}, "structure": {"origin_choice": 2, "cell": {"a": 4.32, "c": 9.779}, "sites": [["Ce", "2c", 0.25, 0.25, 0.3893], ["Hg", "2a", 0.75, 0.25, 0], ["Sb", "2c", 0.25, 0.25, 0.7967], ["O", "2b", 0.75, 0.25, 0.5]], "relaxed_in": "r²SCAN", "before_relaxation": {"source": "a guess, made by putting other elements into a known structure and scaling its cell", "space_group": "P4/nmm", "origin_choice": 2, "cell": {"a": 4.318, "c": 9.973}, "sites": [["Ce", "2c", 0.25, 0.25, 0.3797], ["Hg", "2a", 0.75, 0.25, 0], ["Sb", "2c", 0.25, 0.25, 0.8131], ["O", "2b", 0.75, 0.25, 0.5]]}}, "notes_on_the_results": {"notes": ["DFT reaches this structure both by itself and after a learned potential has taken the relaxation's first steps. No distortion of lower symmetry was looked for, except any that an order of spins or orbitals brings, so the crystal may be unstable against one.", "Opposed spins lay about as low or lower in the rougher runs, and that order may not have been relaxed in the structure by which parallel spins then gained, so the kind of order isn't decided.", "Through its 4 O, Ce shares edges with 4 Ce, and corners with 4 Ce (Ce–O–Ce 127°). That count leaves out Hg and Sb.", "The formation energy is relative to fcc Ce, solid Hg, rhombohedral Sb and O₂ molecules.", "A distortion to a lower symmetry strains the crystal by up to 1.6% and shifts atoms by up to 0.06 Å, which is averaged out in the structure that is given. Before that averaging, Ce has 4 O (1 at 2.38 and 3 at 2.43 Å).", "The band gap runs from the top of the valence bands at Γ in the minority spin to the bottom of the conduction bands at a point near k = (0.04, 0, 0.12) in the other. At their nearest, the two edges' k-points lie 0.10 Å⁻¹ apart. The least direct gap within one spin lies at a point near k = (0.04, 0, 0.07). Here k is in the reciprocal axes of the conventional cell.", "Spin–orbit coupling changes the gap by at most a third, and on average narrows the direct gaps by under a third of the least one, so the bands are taken not to be inverted by it."]}, "run_times": {"relaxation_and_ground_state": ["The learned potential PET-MAD, first guess at the structure, which DFT may not use (8 atoms): 9 s on 4 vCPUs (AMD EPYC).", "Our DFT code, r²SCAN single point, 5 runs (8 atoms, spin-polarised): from 22 s (64 k-points) to 2.5 min (486 k-points) on 4 vCPUs, summing to 7.7 min.", "Our DFT code, r²SCAN single point, 11 runs (spin-polarised): from 24 s to 12 min (both of those: 16 atoms, 128 k-points, light settings) on 16 vCPUs, summing to 39 min.", "Our DFT code, r²SCAN single point, 3 runs (16 atoms, 256 k-points, spin-polarised): 13 to 20 min each on 32 vCPUs (Intel Xeon), summing to 51 min.", "Our DFT code, r²SCAN relaxation, 6 runs (spin-polarised): from 61 s (8 atoms, 196 k-points, 6 steps) to 10 min (16 atoms, 60 k-points, 4 steps) on 16 vCPUs (Intel Xeon), summing to 39 min.", "Our DFT code, r²SCAN relaxation (8 atoms, 100 k-points, spin-polarised, 5 steps): 2.1 min on 4 vCPUs (Intel Xeon).", "Our DFT code, r²SCAN relaxation (16 atoms, 256 k-points, spin-polarised, 4 steps): 23 min on 32 vCPUs (Intel Xeon).", "Our DFT code, r²SCAN single point (8 atoms, 256 k-points, light settings): 16 s on 4 vCPUs (Intel Xeon).", "Our DFT code, r²SCAN relaxation, with its SCF unconverged, 2 runs (16 atoms, spin-polarised): 2.9 min (60 k-points) and 7.8 min (256 k-points) on 16 vCPUs (Intel Xeon).", "Our DFT code, r²SCAN single point, with its SCF unconverged, 2 runs (16 atoms, 256 k-points, spin-polarised): 5.7 to 14 min each on 16 vCPUs.", "Our DFT code, r²SCAN single point with band energies, 4 runs (8 atoms, 210 k-points, spin-polarised): from 2.2 min (bands at 190 k-points) to 5.8 min (bands at 10 k-points) on 16 vCPUs, summing to 17 min.", "Our DFT code, r²SCAN single point with band energies (8 atoms, 64 k-points, bands at 19 k-points, spin-polarised): 88 s on 4 vCPUs (AMD EPYC).", "Our DFT code, r²SCAN+SOC single point with band energies, 2 runs (8 atoms, 64 k-points): 4.4 min (bands at 19 k-points) and 7.5 min (with a search for the band edges over many further k-points) on 16 vCPUs (Intel Xeon).", "Together these used 77 vCPU-hours."]}}